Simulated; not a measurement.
{"formula": "AgTeSe", "space_group": "P1", "property": "electric field gradients and quadrupole couplings", "method": {"name": "r²SCAN+rVV10", "program": "dft", "known_error": "In our tests on 74 crystals, 83 quadrupole couplings of various elements lay typically 10% from the measured ones, and within 25% four times in five, though small ones can be far off."}, "notes": ["The gradients are for atoms at rest. Vzz is the tensor's principal value of largest size. A site's number counts its element's sites in the structure's order.", "Spin–orbit coupling is left out, which can move the gradients at and beside Te. In our tests it moved some heavy elements' by next to nothing, and Bi's in Bi₂Se₃ by over half.", "The remaining notes are on the crystal's structure and ground state.", "r²SCAN+rVV10 puts Cu's and Ag's filled d levels too high, so such a compound's gap is typically 0.6 to 1.1 eV too narrow, and can close."], "caution": "The crystal's structure or ground state is in some doubt; see the notes after the results.", "values": {"sites": {"Ag1": {"Vzz_1e21_V_per_m2": 16.1, "asymmetry": 0.21, "Vzz_axis": "at 80° to its shortest bond (to Se)"}, "Ag2": {"Vzz_1e21_V_per_m2": 15.4, "asymmetry": 0.65, "Vzz_axis": "at 85° to its shortest bond (to Se)"}, "Te1": {"Vzz_1e21_V_per_m2": -62.9, "asymmetry": 0.68}, "Te2": {"Vzz_1e21_V_per_m2": -66.5, "asymmetry": 0.35}, "Se1": {"Vzz_1e21_V_per_m2": 40.7, "asymmetry": 0.17}, "Se2": {"Vzz_1e21_V_per_m2": 41.6, "asymmetry": 0.14}}}, "structure": {"cell": {"a": 6.091, "b": 5.914, "c": 6.514, "alpha": 105.29, "beta": 100.85, "gamma": 120.59}, "sites": [["Ag", "1a", 0, 0, 0], ["Ag", "1a", 0.4094, 0.6968, 0.2391], ["Te", "1a", 0.6636, 0.137, 0.8215], ["Te", "1a", 0.934, 0.4844, 0.3109], ["Se", "1a", 0.2255, 0.7601, 0.8561], ["Se", "1a", 0.9228, 0.924, 0.3716]], "relaxed_in": "r²SCAN+rVV10", "starting_structure": "a calculated one from the Alexandria database"}, "ground_state": {"method": "r²SCAN+rVV10", "program": "dft", "energy_above_hull_meV_per_atom": 110, "magnetic_order": "none"}, "notes_on_the_results": {"notes": ["By Löwdin's projections, Ag1's d orbitals hold 9.87 electrons, and dxy + dx²−y² − (dxz + dyz)/2 − dz² is −0.02, with z along the axis of Vzz; Ag2's d orbitals hold 9.86 electrons, and dxy + dx²−y² − (dxz + dyz)/2 − dz² is −0.03, with z along the axis of Vzz. These counts move charge from anions to cations, so they compare only between sites with like neighbours, and to about 0.03 electron. A positive imbalance makes Vzz more positive, but uneven p orbitals, which aren't counted, often outweigh it.", "The remaining notes are on the crystal's structure and ground state.", "The crystal's relaxation moved far from the starting structure.", "Another structure of this formula, one from Alexandria in space group R3m, lies 62 meV per atom below the crystal."]}, "run_times": {"this_property": ["r²SCAN+rVV10 single point with electric field gradients (6 atoms, 252 k-points): 21 s on 16 vCPUs (Intel Xeon).", "r²SCAN+rVV10 single point (6 atoms, 252 k-points): 24 s on 16 vCPUs (Intel Xeon).", "Together these used 12 vCPU-minutes."]}}